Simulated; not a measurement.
{"formula": "LaY5In3", "space_group": "P6_3/mcm", "property": "magnetic ground state among collinear orders", "method": {"name": "r²SCAN", "program": "dft", "known_error": "On metals with no moment on V to Ni or in an f shell in our tests, it told rightly whether a magnet has a net moment or is an antiferromagnet in 4 of 7, gave moments to 7 of 18 that have no magnetic order, and made weak magnets' moments several times too large. Its competing phases and elements may have used any of our builds. Put on one zero, their energies agreed within 0.13 meV per atom in nine of ten, but about one magnetic run in fifty ended in another state."}, "notes": ["The moments are spins alone, and a site's is that within a sphere whose radius is about 0.4 of its atom's shortest bond.", "A label such as Y1 counts that element's sites, in the structure's order.", "The polarisation is averaged over about 0.1 eV.", "r²SCAN can give a metal moments that are too large, or that the real one lacks, and can choose the wrong order."], "caution": "Some of these results are doubtful; see the notes after them.", "structure": {"cell": {"a": 9.406, "c": 6.822}, "sites": [["La", "2b", 0, 0, 0], ["Y", "4d", "1/3", "2/3", 0], ["Y", "6g", 0.3278, 0, 0.25], ["In", "6g", 0.6564, 0, 0.25]], "relaxed_in": "r²SCAN", "starting_structure": "a calculated one from the Alexandria database"}, "values": {"magnetic_order": "ferromagnetic", "kind_of_order_is_decided_in_this_method": true, "net_moment_μB_per_formula_unit": 2.62, "magnetisation_T": 0.12, "site_moments_μB": {"La": 0.47, "Y1": 0.25, "Y2": 0.18, "In": -0.05}, "spin_polarisation_at_fermi_level_percent": 53, "list_of_orders": [{"order": "parallel spins", "energy_meV_per_magnetic_atom": 0}, {"order": "spins opposed in all of the La–La pairs at 3.41 Å (0.3 μB on La and no moment on Y)", "energy_meV_per_magnetic_atom": 26}, {"order": "no moments", "energy_meV_per_magnetic_atom": 35}]}, "ground_state": {"method": "r²SCAN", "program": "dft", "energy_above_hull_meV_per_atom": 10}, "notes_on_the_results": {"notes": ["By their coarse meshes of k-points, the list's energies can be several meV off.", "This is the lowest state found from ten collinear starts. The list's distances and energies, per magnetic atom, are from rougher runs with fewer k-points, on the structure relaxed from parallel spins. With the full k-points, and relaxed only where that promised a gain, the best other state lies 27 meV per magnetic atom higher. The atoms that count as magnetic here are all of the La and 2/5 of the Y."]}}